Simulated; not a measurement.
{"step": "CH3C(CH3)NH* → CH3C(CH3)N* + H*", "face": "NiAl(100)", "about": "Part of a network of reactions for the thermal atomic layer deposition of NiAl on itself. The slab was cut from the crystal at rev-vdW-DF2's lattice (a = 2.881 Å), and is 8.6 Å thick, with its lowest 57% of atoms held and Al outermost. In rev-vdW-DF2 its surface energy is 26% above that of the lowest face that was tried, (110), at chemical potentials midway between those of the film's equilibria with its two neighbouring solids. In rev-vdW-DF2's tests of this slab with Cl, CO and an adatom, a finer k-mesh than the energies' moved an energy of adsorption by up to 0.02 eV (1.4%), a wider cell (where the site was the same) by 0.007 eV (0.4%), and more held layers by 0.03 eV (1.9%), where the percentages are of those energies' mean size.", "method": "Plane-wave PAW DFT in our DFT code. rev-vdW-DF2 made the structures and vibrations, from starts that learned potentials proposed, and r²SCAN+rVV10, optB88-vdW and RPBE are single points on those structures. optB88-vdW is close kin to rev-vdW-DF2, so their agreement shows little, and RPBE has no dispersion, so it binds large fragments too weakly. A star marks what is adsorbed. Each fragment is alone in its cell on a clean face, where a film that grows is crowded and rough. Energies are electronic, with no zero-point energy unless they say so. The slab is Al48Ni36, with its lowest 48 atoms held, in a cell of 1.00 nm² by 27.5 Å, with a dipole correction. Its k-mesh is 2×2 shifted for structures and 3×3 shifted for energies, which are extrapolated from a Gaussian smearing of 0.2 eV. Each energy had a search for lower electronic states. rev-vdW-DF2's also tested for a magnet, and the other methods have spin only where it found one. Wavenumbers are with the slab held still, so by the reduced mass the stretch of a bond to one of its atoms is too low, by up to about half where that atom is much the lighter. Reactants and products are each at their lowest found, and apart, from runs that aren't among those timed here. Free molecules and solids were relaxed in rev-vdW-DF2 too, in cells and meshes of their own, and each method has one cutoff for them and the slab. Atoms count as bonded within 1.22 times the sum of their covalent radii plus 0.1 Å, and hollows of different stacking aren't told apart.", "search": "The learned potential PET-MAD began 18 scans and 40 guesses with the bonds half made, and refined the lowest, which it also tried at 24 other places. Another learned potential climbed from 32 copies of the lowest tops. DFT tried 2 of the lowest paths, and a lower one may exist. Moves between sites and conformers are taken to be faster than the step. One calculator jumped between all these structures, which is the likely cause of any warning on its trajectory's energy.", "known_errors": ["Against 15 barriers of small molecules on Ru, Rh, Ir and NiAl, derived from measurements (three are those of functionals that match molecular beams, one of them RPBE), the mean absolute error was 0.41 eV (46% of the mean size) in rev-vdW-DF2, 0.50 (55%) in r²SCAN+rVV10, 0.35 (39%) in optB88-vdW and 0.16 (18%) in RPBE. On average rev-vdW-DF2 put the 7 from the gas 0.56 eV (77%) too low, the 5 splittings on the surface 0.29 eV (31%) too low and the 3 recombinations 0.28 eV (22%) too high. In rev-vdW-DF2, 29 differences between them of over 0.2 eV (0.87 on average) were 58% off, and 86% had the right sign. So rev-vdW-DF2 missed our pass mark (0.2 eV and 25%, with differences under 50% off and 85% right in sign). RPBE met it. Trends between faces are barely tested. No measured case had a halogen, a precursor or a large ligand, or was on Mo or a silicide.", "A random 162 steps were searched again on PET-MAD alone, about three times as hard and from another seed. In rev-vdW-DF2 its top was over 0.1 eV lower (about 14% of a typical barrier) in 24, and that much higher in 11. Only 10 of the lower ones were converged saddles that lead to the products, and those were at most 0.5 eV lower.", "As a test of the program alone, VASP made r²SCAN+rVV10 single points on the same structures for 1099 steps of smaller fragments without spin. Its barriers differed from our DFT code's by a mean 0.004 eV (0.6% of their mean size), and by at most 0.03."], "outcome": "The top is a saddle that was converged on DFT's forces, with a negative curvature along its mode. DFT relaxations from its two sides gave the structures before and after it. Those could stop at 0.05 eV/Å, so either may be a shelf and no true minimum.", "top_above_the_reactants_eV": {"rev-vdW-DF2": 1.47, "r²SCAN+rVV10": 1.59, "optB88-vdW": 1.51, "RPBE": 1.3, "range": "0.29 eV, 20% of their mean size (0.12 eV without RPBE)"}, "top_above_the_free_molecule_eV": {"rev-vdW-DF2": -1.02, "r²SCAN+rVV10": -1.09, "optB88-vdW": -1.06, "RPBE": -0.14, "range": "0.95 eV, 115% of their mean size (0.07 eV without RPBE)", "signs": "agree"}, "reaction_energy_eV": {"rev-vdW-DF2": -0.13, "r²SCAN+rVV10": -0.09, "optB88-vdW": -0.2, "RPBE": -0.37, "range": "0.28 eV, 142% of their mean size (0.11 eV without RPBE)", "signs": "agree"}, "rates": {"about": "By transition-state theory, at kT/h over the highest in free energy of the top and the two sides, with no tunnelling, diffusion or count of equivalent paths. Where two fragments meet, a constant is per site, and is to be multiplied by both coverages. The adsorbate's atoms vibrate harmonically on a rigid slab, with imaginary modes and those under 50 cm⁻¹ raised to that, which understates the entropy of what is loosely bound.", "°C": [200, 300, 400], "forward": {"rev-vdW-DF2_zero_point_change_to_the_top_eV": -0.23, "rev-vdW-DF2_prefactor_over_the_top_at_300_°C_per_s": "4.3e+14", "log10_rate_constant_per_s": {"rev-vdW-DF2": [1.2, 3.7, 5.4], "r²SCAN+rVV10": [-0.1, 2.6, 4.5], "optB88-vdW": [0.8, 3.3, 5.1], "RPBE": [3.1, 5.2, 6.7], "range": [3.2, 2.6, 2.2], "range_without_RPBE": [1.3, 1.1, 0.9]}}, "backward": {"rev-vdW-DF2_zero_point_change_to_the_top_eV": -0.09, "rev-vdW-DF2_prefactor_over_the_top_at_300_°C_per_s": "4.2e+12", "log10_rate_constant_per_s": {"rev-vdW-DF2": [-3.5, -0.6, 1.4], "r²SCAN+rVV10": [-4.3, -1.4, 0.8], "optB88-vdW": [-4.7, -1.6, 0.5], "RPBE": [-4.3, -1.3, 0.8], "range": [1.2, 1.0, 0.9], "range_without_RPBE": [1.2, 1.0, 0.9]}}, "from_the_gas": {"about": "Of an ideal gas that is trapped at every collision, and then either leaves or takes this step, on 15 sites a nm².", "collisions_per_site_and_s_at_10_Pa": [11000.0, 9700.0, 9000.0], "log10_chance_per_collision": {"rev-vdW-DF2": [0.0, 0.0, 0.0], "r²SCAN+rVV10": [0.0, 0.0, 0.0], "optB88-vdW": [0.0, 0.0, 0.0], "RPBE": [-0.8, -1.2, -1.5], "range": [0.8, 1.2, 1.5], "range_without_RPBE": [0.0, 0.0, 0.0]}}}, "in_rev-vdW-DF2": {"apart": {"CH3C(CH3)NH*": "C to 1 Al; N to 2 Al", "CH3C(CH3)N*": "N to 2 Al", "H*": "H to 1 Al"}, "along_the_path": {"before": {"eV_against_the_top_on_the_structures_mesh": -1.43, "parting_N10–H11_Å": 1.03, "bonded": "C to 1 Al; N to 2 Al"}, "top": {"eV_against_the_top_on_the_structures_mesh": 0.0, "parting_N10–H11_Å": 1.32, "bonded": "N to 2 Al"}, "after": {"eV_against_the_top_on_the_structures_mesh": -1.42, "parting_N10–H11_Å": 2.82, "bonded": "N to 2 Al; H to 2 Al"}}, "at_the_top": {"bonds_to_the_slab_Å": {"N10–Al(s)": [1.99, 2.0]}, "own_bonds_Å": {"C1–C5": 1.49, "C5–C6": 1.49, "C5–N10": 1.34, "N10–H11": 1.32}, "bader_charge_e": -1.14, "bader_charges_e": {"C1": 0.01, "C5": 0.48, "C6": 0.01, "N10": -1.63}, "work_function_eV": {"clean": 4.22, "with_it": 3.58}, "largest_move_of_a_slab_atom_Å": 0.23, "wavenumbers_cm-1": "1161i 58 63 78 110 138 202 229 277 405 458 519 614 813 891 942 1006 1030 1101 1233 1339 1347 1380 1398 1412 1422 1454 2845 2853 2948 2952 3007 3012", "structure_Å": "C1 0.00 0.00 3.39; H2 -0.67 0.40 4.17; H3 0.31 0.82 2.72; H4 0.92 -0.36 3.91; C5 -0.62 -1.13 2.64; C6 -1.41 -2.14 3.42; H7 -1.98 -2.81 2.76; H8 -0.71 -2.78 4.01; H9 -2.09 -1.67 4.13; N10 -0.16 -1.44 1.42; H11 0.96 -2.13 1.33; Al(s) 0.34 -0.16 -0.02; Al(s) -1.16 -2.42 -0.01"}}, "notes": ["No barrier was sought between the gas and its adsorbed state."], "run_times": ["a search for a fragment's poses with the learned potential PET-MAD (95 atoms): 530 s on 16 vCPUs (AMD EPYC).", "a search for a step's saddles with the learned potential PET-MAD (95 atoms): 759 s on 16 vCPUs (Intel Xeon).", "rev-vdW-DF2 search for a saddle and its ends in our DFT code, with the learned potential PET-MAD choosing the steps (95 atoms): 781 s on 16 vCPUs (AMD EPYC).", "rev-vdW-DF2 relaxation of a slab in our DFT code (84 atoms): 53 s on 16 vCPUs (Intel Xeon).", "rev-vdW-DF2 single point on a slab in our DFT code, with a search for lower electronic states, 3 runs (84 to 95 atoms): 37 to 256 s each on 16 vCPUs (AMD EPYC, Intel Xeon).", "r²SCAN+rVV10 single point on a slab in our DFT code, with a search for lower electronic states, 2 runs (84 to 95 atoms): 130 to 450 s each on 16 vCPUs (AMD EPYC, Intel Xeon).", "optB88-vdW single point on a slab in our DFT code, with a search for lower electronic states, 2 runs (84 to 95 atoms): 31 to 73 s each on 16 vCPUs (AMD EPYC, Intel Xeon).", "RPBE single point on a slab in our DFT code, with a search for lower electronic states, 2 runs (84 to 95 atoms): 44 to 70 s each on 16 vCPUs (Intel Xeon).", "searches for saddles and their ends with a learned potential, and not DFT (95 atoms): 18 s on one shared H100.", "rev-vdW-DF2 force constants of an adsorbate by finite differences in our DFT code, 2 runs (95 atoms): 1,097 to 1,425 s each on 16 vCPUs (Intel Xeon)."]}